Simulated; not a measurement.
{"formula": "Rb2Mg2S3", "space_group": "C2/m", "property": "spin–orbit splittings at the band edges", "method": {"name": "r²SCAN with spin–orbit coupling", "program": "dft", "known_error": "In our tests on 11 semiconductors with no atom heavier than tellurium, r²SCAN's split-off energies were typically 5% under the measured ones (in Carrier and Wei, arXiv:cond-mat/0403409), while its gaps are usually too narrow, and its spin splittings have had only one test against measurement (Sakano et al., arXiv:1205.3005)."}, "notes": ["The bands, and so the gap, were made self-consistent with spin–orbit coupling, with no atom moved.", "The crystal has an inversion, which with time reversal keeps every level twofold, so no band's spins are split.", "Coordinates of k are in the reciprocal axes of the conventional cell.", "The remaining notes are on the crystal's structure and ground state.", "The gap in r²SCAN+rVV10 is typically 20 to 30% too narrow, by our tests."], "values": {"r²SCAN_gap_without_the_coupling_eV": 2.92, "r²SCAN_gap_with_the_coupling_eV": 2.91, "valence_top_at": "zone-boundary point k = (1, 0, −0.5)", "conduction_bottom_at": "Γ", "valence_spin_splitting_meV": 0, "valence_spin_splitting_coefficient_α_eV_Å": 0, "conduction_spin_splitting_meV": 0, "conduction_spin_splitting_coefficient_α_eV_Å": 0}, "structure": {"cell": {"a": 13.656, "b": 4.108, "c": 8.117, "beta": 123.34}, "sites": [["Rb", "4i", 0.4353, 0, 0.6491], ["Mg", "4i", 0.1921, 0, 0.071], ["S", "2a", 0, 0, 0], ["S", "4i", 0.1923, 0, 0.7621]], "relaxed_in": "r²SCAN+rVV10", "starting_structure": "a calculated one from the Alexandria database"}, "ground_state": {"method": "r²SCAN+rVV10", "program": "dft", "energy_above_hull_meV_per_atom": 12, "magnetic_order": "none"}, "notes_on_the_results": {"notes": ["Without the coupling, neither edge is a threefold level that lies clear of the other bands, so no split-off energy is given."]}, "run_times": {"this_property": ["r²SCAN single point, 2 runs (7 atoms): 3 s (48 k-points) and 5 s (225 k-points) on 4 vCPUs (AMD EPYC).", "r²SCAN single point with band energies, 2 runs (7 atoms, 48 k-points): 11 s (bands at 21 k-points) and 22 s (bands at 106 k-points) on 4 vCPUs (Intel Xeon).", "r²SCAN+SOC single point with band energies (7 atoms, 48 k-points, with a search for the band edges over many further k-points): 9 s on 16 vCPUs (Intel Xeon).", "Together these used 5.1 vCPU-minutes."]}}